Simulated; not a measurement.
{"formula": "FePd7", "space_group": "Fm-3m", "property": "relaxed structure and formation energy", "method": {"name": "r²SCAN", "program": "dft", "known_error": "On magnetic metals in our tests, it missed measured formation enthalpies by 0.08 eV per atom and volumes by 2% on average. Its competing phases and elements may have used any of our builds. Put on one zero, their energies agreed within 0.13 meV per atom in nine of ten, but about one magnetic run in fifty ended in another state."}, "notes": ["A learned potential took the relaxation's first steps, and DFT finished it. No distortion of lower symmetry was looked for, except any that an order of spins or orbitals brings, so the crystal may be unstable against one.", "The hull is built from a list of measured and predicted phases of these elements, in the same method. Most of those were relaxed by a learned potential and then loosely by DFT, which in a few left the potential's cell as it was.", "In our tests the cohesive energies of 22 transition metals missed by 0.4 eV per atom on average, and a compound carries its elements' errors in proportion.", "The states at the Fermi level are averaged over about 0.1 eV.", "A label such as Pd1 counts that element's sites, in the structure's order.", "The formation energy is relative to ferromagnetic bcc Fe and fcc Pd (ferromagnetic in r²SCAN, unlike the real metal; the moments lower that metal by about 10 meV per Pd atom).", "r²SCAN puts the magnetic metals Cr, Fe and Co too low in energy beside many of their compounds, so one that has been made can seem unstable, most of all where that element is among its competing phases. In our tests, the formation energies of CoSb, Co₂P, Zr₂Co, HfCo₂, FeGe, FeSi and Cr₃Si lay about 0.1 to 0.2 eV per atom above measured ones, but those of Pt's alloys with Cr or Fe (CrPt₃, FePt, FePt₃ and Fe₃Pt) lay about as far below.", "r²SCAN can give a metal moments that are too large, or that the real one lacks, and can choose the wrong order."], "structure": {"cell": {"a": 7.773}, "sites": [["Fe", "4a", 0, 0, 0], ["Pd", "4b", 0.5, 0.5, 0.5], ["Pd", "24d", 0, 0.25, 0.25]], "relaxed_in": "r²SCAN", "before_relaxation": {"source": "a calculated one from the Open Quantum Materials Database", "space_group": "Fm-3m", "cell": {"a": 7.849}, "sites": [["Fe", "4a", 0, 0, 0], ["Pd", "4b", 0.5, 0.5, 0.5], ["Pd", "24d", 0, 0.25, 0.25]]}}, "values": {"formation_energy_eV_per_atom": -0.073, "energy_above_hull_meV_per_atom": 38, "cohesive_energy_eV_per_atom": 4.24, "band_gap_eV": 0.0, "states_at_fermi_level_per_eV_per_atom": 1.03, "unenhanced_sommerfeld_coefficient_mJ_per_K2_per_mol_of_atoms": 2.42, "density_g_per_cm3": 11.33, "volume_Å3_per_atom": 14.68, "magnetic_order": "ferromagnetic", "kind_of_order_is_decided_in_this_method": true, "net_moment_μB_per_formula_unit": 6.01, "dimensions_of_bonding": 3, "is_polar": false, "nearest_neighbours_Å": {"Fe–Pd": 2.75, "Pd–Pd": 2.75}, "neighbours": {"Fe": "12 Pd at 2.75 Å [cuboctahedron]", "Pd1": "12 Pd at 2.75 Å [cuboctahedron]", "Pd2": "10 Pd at 2.75 Å and 2 Fe at 2.75 Å [cuboctahedron]"}, "lowest_mixture_of_other_formulas": [{"formula": "FePd8", "space_group": "I4/mmm", "share_of_atoms": 0.75, "formation_energy_eV_per_atom": -0.104, "structure_is_from": "OQMD"}, {"formula": "FePd5", "space_group": "Cmmm", "share_of_atoms": 0.25, "formation_energy_eV_per_atom": -0.135, "structure_is_from": "Alexandria"}], "energy_above_that_mixture_meV_per_atom": 38}, "notes_on_the_results": {"notes": ["Another structure of this formula, one from Alexandria in space group I4/mmm, lies 35 meV per atom below the crystal. That structure has a formation energy of −0.108 eV per atom and 14.7 Å³ per atom, and is listed with 8 atoms in its primitive cell. On its own mesh of k-points, that structure's gap is zero in r²SCAN."]}, "run_times": {"relaxation_and_ground_state": ["The learned potential PET-OMat, first guess at the structure, which DFT may not use (8 atoms): 10 s on 4 vCPUs (AMD EPYC).", "r²SCAN single point, 7 runs (8 atoms): from 6 s (7×7×7 k-mesh, light settings) to 15 s (9×9×9 k-mesh, spin-polarised) on 4 vCPUs (AMD EPYC), summing to 69 s.", "r²SCAN single point, 4 runs (spin-polarised): from 13 s (16 atoms, 216 k-points, light settings) to 30 s (16 atoms, 392 k-points) on 16 vCPUs, summing to 85 s.", "r²SCAN relaxation (8 atoms, 7×7×7 k-mesh, spin-polarised, 5 steps): 17 s on 4 vCPUs (AMD EPYC).", "r²SCAN relaxation (16 atoms, 150 k-points, spin-polarised, 5 steps): 15 s on 16 vCPUs (AMD EPYC).", "r²SCAN single point with band energies (8 atoms, 9×9×9 k-mesh, bands at 72 k-points, spin-polarised): 21 s on 4 vCPUs (AMD EPYC).", "Together these used 34 vCPU-minutes."]}}